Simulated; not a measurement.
{"formula": "Sc2SbTe", "space_group": "P4/mmm", "property": "Bader charges", "method": {"name": "r²SCAN+rVV10, with Bader's analysis of the density", "program": "our DFT code", "known_error": "In our tests on over 100 crystals, our DFT code's and VASP's mean charges of an element differed by 0.01 e in the median, and by about 0.3 e at most, in perchlorates, where our DFT code's match a calculation with all the electrons."}, "notes": ["A Bader charge is not an oxidation state: in a salt it's usually smaller, and in an alloy it also counts how the atoms share the space.", "Our own script averages the atoms' charges, and gives any maximum of the density on a bond between two like atoms of a non-metal or metalloid to those atoms.", "Electrons between the atoms, as in an electride, count as an atom's unless the density has a maximum there.", "The values leave out spin–orbit coupling."], "caution": "The crystal's structure or ground state is in some doubt; see the notes after the results.", "structure": {"cell": {"a": 4.141, "c": 5.853}, "sites": [["Sc", "1a", 0, 0, 0], ["Sc", "1d", 0.5, 0.5, 0.5], ["Sb", "1b", 0, 0, 0.5], ["Te", "1c", 0.5, 0.5, 0]], "relaxed_in": "r²SCAN+rVV10", "starting_structure": "a calculated one from the Alexandria database"}, "values": {"mean_charges_e": {"Sc": 1.56, "Sb": -1.68, "Te": -1.43}, "mean_basin_volumes_Å3": {"Sc": 12.3, "Sb": 38.5, "Te": 37.2}}, "ground_state": {"method": "r²SCAN+rVV10", "program": "our DFT code", "energy_above_hull_meV_per_atom": 40, "magnetic_order": "none"}, "notes_on_the_results": {"notes": ["The remaining notes are on the crystal's structure and ground state.", "The crystal lies 40 meV per atom above another structure of this formula, one built by analogy with a form of Sc₂CTe, in space group P6_3/mmc."]}, "run_times": {"this_property": ["Our DFT code, r²SCAN+rVV10 single point with Bader charges (4 atoms, 2,048 k-points): 18 s on 4 vCPUs (AMD EPYC)."]}}